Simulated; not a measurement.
{"formula": "NaPb2Cl5", "space_group": "Cmcm", "property": "electric field gradients and quadrupole couplings", "method": {"name": "r²SCAN+rVV10", "program": "dft", "known_error": "In our tests on 74 crystals, 83 quadrupole couplings of various elements lay typically 10% from the measured ones, and within 25% four times in five, though small ones can be far off."}, "notes": ["The gradients are for atoms at rest. Vzz is the tensor's principal value of largest size. A coupling is the size of eQVzz/h, for the isotope's tabulated quadrupole moment Q (Stone, IAEA, INDC(NDS)-0833, 2021). A site's number counts its element's sites in the structure's order.", "Spin–orbit coupling is left out, which can move the gradients at and beside Pb. In our tests it moved some heavy elements' by next to nothing, and Bi's in Bi₂Se₃ by over half.", "We haven't compared a gradient at Pb with measurement, so the known error doesn't cover it.", "The remaining notes are on the crystal's structure and ground state.", "Without spin–orbit coupling, the gap in r²SCAN+rVV10 of a halide of Tl or Pb is typically about 10% too narrow.", "With spin–orbit coupling a gap in r²SCAN+rVV10 is usually too narrow, so it needn't be nearer the real one than the gap without."], "structure": {"cell": {"a": 5.699, "b": 13.339, "c": 13.936}, "sites": [["Na", "4c", 0, 0.2107, 0.25], ["Pb", "8f", 0, 0.1439, 0.5642], ["Cl", "4c", 0, 0.7546, 0.25], ["Cl", "8f", 0, 0.0544, 0.1206], ["Cl", "8f", 0, 0.3235, 0.0738]], "relaxed_in": "r²SCAN+rVV10", "starting_structure": "a calculated one from the Alexandria database"}, "values": {"sites": {"Na": {"Vzz_1e21_V_per_m2": -0.22, "asymmetry": 0.53, "isotope": "23Na", "quadrupole_coupling_size_MHz": 0.542, "highest_NQR_line_MHz": 0.283}, "Pb": {"Vzz_1e21_V_per_m2": -7.78, "asymmetry": 0.57}, "Cl1": {"Vzz_1e21_V_per_m2": 4.02, "asymmetry": 0.07, "Vzz_axis": "along c", "isotope": "35Cl", "quadrupole_coupling_size_MHz": 7.95, "highest_NQR_line_MHz": 3.98}, "Cl2": {"Vzz_1e21_V_per_m2": -6.15, "asymmetry": 0.67, "Vzz_axis": "along a", "isotope": "35Cl", "quadrupole_coupling_size_MHz": 12.2, "highest_NQR_line_MHz": 6.51}, "Cl3": {"Vzz_1e21_V_per_m2": 6.52, "asymmetry": 0.57, "Vzz_axis": "along a (towards a neighbouring Pb)", "isotope": "35Cl", "quadrupole_coupling_size_MHz": 12.9, "highest_NQR_line_MHz": 6.78}}}, "ground_state": {"method": "r²SCAN+rVV10", "program": "dft", "energy_above_hull_meV_per_atom": 97, "magnetic_order": "none"}, "notes_on_the_results": {"notes": ["By Löwdin's projections, Cl1's p orbital along the axis of Vzz holds 1.78 electrons, and the two across it 1.91 each on average; Cl2's p orbital along the axis of Vzz holds 1.94 electrons, and the two across it 1.79 each on average; Cl3's p orbital along the axis of Vzz holds 1.74 electrons, and the two across it 1.89 each on average. These counts move charge from anions to cations, so they compare only between sites with like neighbours, and to about 0.03 electron. In our tests an imbalance of under 0.2 electron followed the gradient poorly.", "The remaining notes are on the crystal's structure and ground state.", "Another structure of this formula, one built by analogy in space group I4/mcm, lies 24 meV per atom below the crystal."]}, "run_times": {"this_property": ["r²SCAN+rVV10 single point with electric field gradients (16 atoms, 80 k-points): 12 s on 16 vCPUs (Intel Xeon).", "r²SCAN+rVV10 single point (16 atoms, 80 k-points): 21 s on 16 vCPUs (Intel Xeon).", "Together these used 8.8 vCPU-minutes."]}}